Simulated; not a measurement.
{"formula": "Nb5Rh4Zn", "space_group": "P4/mmm", "property": "relaxed structure and formation energy", "method": {"name": "r²SCAN", "program": "dft", "known_error": "On alloys and other crystals with few anions or none in our tests, it missed measured formation enthalpies by 0.05 eV per atom and volumes by 1.5% on average. Its competing phases and elements may have used any of our builds. Put on one zero, their energies agreed within 0.13 meV per atom in nine of ten, but about one magnetic run in fifty ended in another state."}, "notes": ["A learned potential took the relaxation's first steps, and DFT finished it. No distortion of lower symmetry was looked for, except any that an order of spins or orbitals brings, so the crystal may be unstable against one.", "The hull is built from a list of measured and predicted phases of these elements, in the same method. Most of those were relaxed by a learned potential and then loosely by DFT, which in a few left the potential's cell as it was.", "In our tests the cohesive energies of 22 transition metals missed by 0.4 eV per atom on average, and a compound carries its elements' errors in proportion.", "The states at the Fermi level are averaged over about 0.1 eV.", "A label such as Nb1 counts that element's sites, in the structure's order.", "The formation energy is relative to bcc Nb, fcc Rh and hcp Zn.", "Our list of phases has no other structure of this formula, so none was compared."], "values": {"formation_energy_eV_per_atom": -0.373, "energy_above_hull_meV_per_atom": 84, "cohesive_energy_eV_per_atom": 5.91, "band_gap_eV": 0.0, "states_at_fermi_level_per_eV_per_atom": 0.75, "unenhanced_sommerfeld_coefficient_mJ_per_K2_per_mol_of_atoms": 1.76, "density_g_per_cm3": 9.97, "volume_Å3_per_atom": 15.68, "magnetic_order": "none", "dimensions_of_bonding": 3, "is_polar": false, "nearest_neighbours_Å": {"Nb–Rh": 2.78, "Nb–Zn": 2.82}, "neighbours": {"Nb1": "8 Rh at 2.78 Å and 4 Nb at 2.85 Å [cuboctahedron]", "Nb2": "8 Rh (4 at 2.78 and 4 at 2.80 Å) and 4 Nb at 2.85 Å [cuboctahedron]", "Nb3": "4 Rh at 2.78 Å, 4 Zn at 2.82 Å and 4 Nb at 2.85 Å [cuboctahedron]", "Rh1": "8 Nb (4 at 2.78 and 4 at 2.80 Å) and 4 Rh at 2.85 Å [cuboctahedron]", "Rh2": "8 Nb at 2.78 Å and 4 Rh at 2.85 Å [cuboctahedron]", "Zn": "8 Nb at 2.82 Å and 4 Zn at 2.85 Å [cuboctahedron]"}, "shortest_distances_of_other_pairs_Å": {"Rh–Zn": 3.89}, "lowest_mixture_of_other_formulas": [{"formula": "Nb2Rh", "space_group": "P4_2/mnm", "share_of_atoms": 0.6, "formation_energy_eV_per_atom": -0.365, "structure_is_from": "Alexandria"}, {"formula": "NbRh2Zn", "space_group": "I4/mmm", "share_of_atoms": 0.4, "formation_energy_eV_per_atom": -0.595, "structure_is_from": "OQMD"}], "energy_above_that_mixture_meV_per_atom": 84}, "structure": {"cell": {"a": 2.849, "c": 19.316}, "sites": [["Nb", "1a", 0, 0, 0], ["Nb", "2g", 0, 0, 0.1997], ["Nb", "2g", 0, 0, 0.3977], ["Rh", "2h", 0.5, 0.5, 0.0992], ["Rh", "2h", 0.5, 0.5, 0.2987], ["Zn", "1d", 0.5, 0.5, 0.5]], "relaxed_in": "r²SCAN", "before_relaxation": {"source": "a calculated one from the Alexandria database", "space_group": "P4/mmm", "cell": {"a": 2.874, "c": 19.463}, "sites": [["Nb", "1a", 0, 0, 0], ["Nb", "2g", 0, 0, 0.1997], ["Nb", "2g", 0, 0, 0.3977], ["Rh", "2h", 0.5, 0.5, 0.0994], ["Rh", "2h", 0.5, 0.5, 0.2995], ["Zn", "1d", 0.5, 0.5, 0.5]]}}, "notes_on_the_results": {"notes": ["No lower state came from starting with parallel or opposed spins."]}, "run_times": {"relaxation_and_ground_state": ["The learned potential PET-MAD, first guess at the structure, which DFT may not use (10 atoms): 16 s on 4 vCPUs (AMD EPYC).", "r²SCAN single point, 21 runs: from 9 s (10 atoms, 196 k-points, light settings) to 35 s (20 atoms, 98 k-points, spin-polarised, light settings) on 4 vCPUs, summing to 5.8 min.", "r²SCAN single point (20 atoms, 121 k-points, spin-polarised, light settings): 11 s on 16 vCPUs (AMD EPYC).", "r²SCAN relaxation (10 atoms, 242 k-points, 5 steps): 14 s on 4 vCPUs (AMD EPYC).", "r²SCAN relaxation (10 atoms, 576 k-points, 4 steps): 17 s on 16 vCPUs (Intel Xeon).", "r²SCAN single point with band energies (10 atoms, 288 k-points, bands at 155 k-points): 7 s on 16 vCPUs (AMD EPYC).", "Together these used 34 vCPU-minutes."]}}